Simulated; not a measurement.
{"formula": "KPb2NpO6", "space_group": "C2/m", "property": "relaxed structure and formation energy", "method": {"name": "r²SCAN", "program": "dft", "known_error": "On compounds of Pa to Cm in our tests, with or without rVV10, it missed over 50 measured formation enthalpies by 0.07 to 0.08 eV per atom and 147 volumes by 2.2% on average."}, "notes": ["The values with spin–orbit coupling rest on a further run, with no atom moved. All the others leave it out. With Pa to Cm we haven't tested the coupling's effect on the formation energy against measurement, and it can differ much between functionals and between programs.", "The hull is built from a list of measured and predicted phases of these elements, in the same method. Most of those were relaxed by a learned potential and then loosely by DFT, which in a few left the potential's cell as it was.", "In our tests the cohesive energies of Th to Cm missed by up to 1 eV per atom.", "Without spin–orbit coupling, which lowers free atoms of Tl, Pb, Bi and Po, the cohesive energy is too high.", "A label such as O1 counts that element's sites, in the structure's order.", "The formation energy is relative to bcc K, fcc Pb, α-Np and O₂ molecules.", "Our list of phases has no other structure of this formula, so none was compared.", "Neptunium has no stable isotope, so this crystal is radioactive.", "Where empty 5f levels set the gap, that in r²SCAN can be far narrower than a hybrid functional's, and we haven't tested it against measurement.", "With spin–orbit coupling a gap in r²SCAN is usually too narrow, so it needn't be nearer the real one than the gap without."], "values": {"formation_energy_eV_per_atom": -2.043, "energy_above_hull_meV_per_atom": 82, "cohesive_energy_eV_per_atom": 4.83, "band_gap_eV": 1.21, "gap_is_direct": false, "least_direct_gap_eV": 1.25, "density_g_per_cm3": 7.2, "volume_Å3_per_atom": 18.15, "magnetic_order": "none", "formation_energy_with_spin_orbit_eV_per_atom": -2.021, "band_gap_with_spin_orbit_eV": 1.04, "least_direct_gap_with_spin_orbit_eV": 1.08, "dimensions_of_bonding": 3, "is_polar": false, "nearest_neighbours_Å": {"Np–O": 1.85, "Pb–O": 2.35, "K–O": 2.7}, "neighbours": {"K": "6 O (4 at 2.70 and 2 at 2.94 Å)", "Pb": "4 O (2 at 2.35 and 2 at 2.43 Å) [PbO₄, all to one side, with angles of 72, 74, 82 and 120°]", "Np": "6 O (2 at 1.85 and 4 at 2.12 Å, the nearest two 180° apart) [NpO₆ octahedron, uneven bonds, angles 85 to 95°]", "O1": "1 Np at 1.85 Å and 1 K at 2.94 Å", "O2": "1 Np at 2.12 Å, 2 Pb at 2.35 and 2.43 Å and 1 K at 2.70 Å"}, "shortest_distances_of_other_pairs_Å": {"Pb–Np": 3.49, "Pb–Pb": 3.82, "K–Pb": 3.84}, "lowest_mixture_of_other_formulas": [{"formula": "K2Np2O7", "space_group": "Imma", "share_of_atoms": 0.55, "formation_energy_eV_per_atom": -2.895, "structure_is_from": "Alexandria"}, {"formula": "Pb3O4", "space_group": "P4_2/mbc", "share_of_atoms": 0.35, "formation_energy_eV_per_atom": -1.166, "structure_is_from": "the Materials Project"}, {"formula": "PbO", "space_group": "P4/nmm", "share_of_atoms": 0.1, "formation_energy_eV_per_atom": -1.248, "structure_is_from": "the Materials Project"}], "energy_above_that_mixture_meV_per_atom": 82}, "structure": {"cell": {"a": 10.681, "b": 5.951, "c": 6.746, "beta": 122.19}, "sites": [["K", "2a", 0, 0, 0], ["Pb", "4i", 0.2456, 0, 0.6738], ["Np", "2d", 0, 0.5, 0.5], ["O", "4i", 0.322, 0, 0.2137], ["O", "8j", 0.0914, 0.2596, 0.3809]], "relaxed_in": "r²SCAN", "before_relaxation": {"source": "a calculated one from the Alexandria database", "space_group": "P1", "cell": {"a": 6.07, "b": 6.36, "c": 6.406, "alpha": 62.83, "beta": 62.64, "gamma": 63.38}, "sites": [["K", "1a", 0, 0, 0], ["Pb", "1a", 0.1875, 0.248, 0.3441], ["Pb", "1a", 0.7507, 0.6915, 0.8008], ["Np", "1a", 0.508, 0.5276, 0.4419], ["O", "1a", 0.1811, 0.715, 0.6613], ["O", "1a", 0.3152, 0.5978, 0.208], ["O", "1a", 0.4189, 0.2196, 0.6252], ["O", "1a", 0.5828, 0.8391, 0.2465], ["O", "1a", 0.7812, 0.4117, 0.6343], ["O", "1a", 0.8395, 0.3801, 0.1746]]}}, "notes_on_the_results": {"notes": ["DFT reaches this structure both by itself and after a learned potential has taken the relaxation's first steps. No distortion of lower symmetry was looked for, except any that an order of spins or orbitals brings, so the crystal may be unstable against one.", "The crystal's relaxation began in space group P1 with 10 atoms in the primitive cell, and ended within 0.03 Å of the higher symmetry of space group C2/m.", "Through its 4 O, Pb shares edges with 2 Pb and 1 Np, and corners with 2 Np. Through its 6 O, Np shares edges with 2 Pb, and corners with 4 Pb. That count leaves out K.", "No moments survive from a start with parallel spins.", "The band gap is indirect, from Γ to a point near k = (0.05, 0.33, 0.48). The least direct gap lies at Γ. Here k is in the reciprocal axes of the conventional cell."]}, "run_times": {"relaxation_and_ground_state": ["The learned potential PET-OMat, first guess at the structure, which DFT may not use (10 atoms): 11 s on 4 vCPUs (AMD EPYC).", "r²SCAN single point, 3 runs (10 atoms, 48 k-points): from 18 s to 1.9 min (spin-polarised) on 4 vCPUs (Intel Xeon), summing to 3.9 min.", "r²SCAN single point, 2 runs (10 atoms, 48 k-points, spin-polarised): 46 to 60 s each on 16 vCPUs (Intel Xeon).", "r²SCAN relaxation, 4 runs (10 atoms): from 18 s (60 k-points, 6 steps) to 95 s (48 k-points, 20 steps) on 16 vCPUs (Intel Xeon), summing to 2.8 min.", "r²SCAN relaxation (10 atoms, 36 k-points, 17 steps): 4.2 min on 4 vCPUs (Intel Xeon).", "r²SCAN single point with band energies (10 atoms, 60 k-points, bands at 197 k-points): 17 s on 16 vCPUs (Intel Xeon).", "r²SCAN single point with band energies, 2 runs (10 atoms, 60 k-points): 21 s (bands at 15 k-points) and 26 s (bands at 45 k-points) on 4 vCPUs (Intel Xeon).", "r²SCAN+SOC single point with band energies, 2 runs (10 atoms, 48 k-points): 32 s (bands at 13 k-points) and 6.2 min (with a search for the band edges over many further k-points) on 16 vCPUs (Intel Xeon).", "Together these used 3.7 vCPU-hours."]}}